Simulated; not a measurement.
{"formula": "Nb4B3C2", "space_group": "Cmcm", "property": "surface energy and work function", "of": {"face": "(0 1 0)", "termination": "NbC, with NbC at 2.18 Å and Nb at 4.30 Å beneath it as cut"}, "method": {"name": "r²SCAN on a slab", "program": "dft", "known_error": "In our r²SCAN tests, work functions were 0.2 eV too low on average and up to 0.7 (37 faces of 16 crystals), and five elements' mean surface energies within 21% of measurement; compounds' are untested."}, "notes": ["The surface stress is rough: in our test on one face of a metal, it went from 0.8 to 1.9 N/m with the mesh and the thickness.", "The cut breaks 39.3 Nb–Nb (3.23 Å) and 19.7 Nb–C (2.28 Å) bonds per nm², for the two new faces together.", "The slab is bare and stoichiometric. A learned potential (PET-OMat) chose its cut and starting positions, from which r²SCAN relaxed it. A reconstruction may have been missed, and no other thickness was tried."], "structure": {"cell": {"a": 3.24, "b": 37.634, "c": 3.141}, "sites": [["Nb", "4c", 0, 0.0358, 0.25], ["Nb", "4c", 0, 0.6618, 0.25], ["Nb", "4c", 0, 0.7807, 0.25], ["Nb", "4c", 0, 0.8946, 0.25], ["B", "4c", 0, 0.4398, 0.25], ["B", "4c", 0, 0.4882, 0.25], ["B", "4c", 0, 0.5856, 0.25], ["C", "4c", 0, 0.7201, 0.25], ["C", "4c", 0, 0.8382, 0.25]], "relaxed_in": "r²SCAN", "starting_structure": "a measured one from the Crystallography Open Database", "slab": {"atoms": 18, "thickness_A": 18.8, "surface_cell": {"a": 3.14, "b": 3.24, "gamma": 90.0}}}, "values": {"surface_energy_J_per_m2": 1.57, "work_function_eV": 3.15, "tensile_surface_stress_averaged_over_directions_N_per_m": 3.0, "outer_atoms_move_out_from_slab_middle_A": {"C": -0.01, "Nb": -0.11}}, "ground_state": {"method": "r²SCAN", "program": "dft", "energy_above_hull_meV_per_atom": 0, "magnetic_order": "none"}, "run_times": {"this_property": ["The learned potential PET-OMat, first guess at the structure, which DFT may not use (18 atoms): 8 s on 4 vCPUs (AMD EPYC).", "The learned potential PET-OMat, screening and relaxations of candidate slabs, 4 runs: from 34 s (at most 112 atoms, 1 face) to 3.5 min (at most 112 atoms, 13 faces) on 16 vCPUs (AMD EPYC), summing to 7.0 min.", "r²SCAN relaxation in a fixed cell (18 atoms, 144 k-points, cell with vacuum, 6 steps): 22 s on 4 vCPUs (AMD EPYC 9R05).", "r²SCAN relaxation in a fixed cell, 2 runs (72 atoms, 24 k-points, cell with vacuum): 76 s (6 steps) and 1.7 min (7 steps) on 16 vCPUs (AMD EPYC).", "r²SCAN single point, 6 runs: from 18 s (18 atoms, 306 k-points, cell with vacuum) to 90 s (72 atoms, 51 k-points, cell with vacuum) on 16 vCPUs, summing to 4.8 min.", "Together these used 4.0 vCPU-hours.", "These runs were for 3 cuts of its faces together."]}}